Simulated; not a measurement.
{"formula": "NpTi2O6", "space_group": "C2/m", "property": "magnetic ground state among collinear orders", "method": {"name": "r²SCAN+U (U = 1 eV on Np and 1.4 eV on Ti)", "program": "dft", "known_error": "Our tests don't give its error for the magnetic order of a compound of Np or Pu, and it can choose the wrong order, or give one to a crystal that really has none."}, "notes": ["The moments are spins alone, and a site's is that within a sphere whose radius is about 0.4 of its atom's shortest bond.", "The values with spin–orbit coupling rest on a further run, with no atom moved and the spins started along c. All the others leave it out. A small change in an actinide's spin doesn't show that the coupling matters little.", "The moments on neptunium are the spins alone, without the orbital moment, which opposes the spin and is usually as large or larger. The real moments on neptunium, and their order, may be quite different, or they may vanish."], "caution": "Some of these results are doubtful; see the notes after them.", "structure": {"cell": {"a": 9.856, "b": 3.762, "c": 6.91, "beta": 118.96}, "sites": [["Np", "2a", 0, 0, 0], ["Ti", "4i", 0.1772, 0, 0.6109], ["O", "4i", 0.0224, 0, 0.692], ["O", "4i", 0.2782, 0, 0.403], ["O", "4i", 0.3484, 0, 0.897]], "relaxed_in": "r²SCAN+U (U = 1 eV on Np and 1.4 eV on Ti)", "starting_structure": "a calculated one, made by putting other elements into a structure from the Materials Project or the Crystallography Open Database and relaxing it with the learned potential PET-OMat"}, "values": {"magnetic_order": "ferromagnetic", "kind_of_order_is_decided_in_this_method": false, "net_moment_μB_per_formula_unit": 3.0, "magnetisation_T": 0.31, "site_moments_μB": {"Np": 2.62}, "with_spin_orbit": {"sizes_of_spin_moments_μB": {"Np": 2.5}, "net_spin_moment_μB_per_formula_unit": 2.88}, "without_it_on_the_same_k_points": {"sizes_of_spin_moments_μB": {"Np": 2.62}, "net_spin_moment_μB_per_formula_unit": 3.0}, "list_of_orders": [{"order": "parallel spins", "energy_meV_per_magnetic_atom": 0}, {"order": "spins opposed in none of the Np–Np pairs at 3.76 Å, none at 5.27 Å, all at 6.53 Å and all at 6.91 Å", "energy_meV_per_magnetic_atom": 0.1}, {"order": "spins opposed in all of the Np–Np pairs at 3.76 Å, half at 5.27 Å, half at 6.53 Å and none at 6.91 Å", "energy_meV_per_magnetic_atom": 0.4}, {"order": "spins opposed in all of the Np–Np pairs at 3.76 Å, half at 5.27 Å, half at 6.53 Å and all at 6.91 Å", "energy_meV_per_magnetic_atom": 0.5}]}, "ground_state": {"method": "r²SCAN+U", "program": "dft", "energy_above_hull_meV_per_atom": 0}, "notes_on_the_results": {"notes": ["By their coarse meshes of k-points, the list's energies can be several meV off.", "The lowest orders that were compared lie within 1 meV per magnetic atom of each other, so in this method the crystal would order only below about 10 K, if at all, unless other pairs of spins couple more strongly.", "Learned potentials relaxed some other structures of this formula and put them higher, and DFT didn't calculate them, so one may still be lower.", "The magnetic order is undecided, since the lowest states are too close to rank with confidence. One of them has opposed spins and no net moment, and the values are for another.", "This is the lowest state found from eight collinear starts. The list's distances and energies, per Np, are from rougher runs with fewer k-points, on the structure relaxed from parallel spins. With the full k-points, and relaxed only where that promised a gain, the best other state lies within 0.1 meV per Np of it. The gap depends on the order: in r²SCAN+U and on the same k-points, another state, with opposed spins and no net moment, has a gap that is 0.07 eV wider. In the rougher runs, an opposed order at +0.5 meV per Np has a gap in r²SCAN+U that is 0.29 eV wider than parallel spins'. The list leaves out further states, from +0.6 up.", "The electrons with a U may settle in several states, and this is the lowest that a search found in this cell. A run that starts from free atoms' orbitals, with high parallel spins, ends instead in another insulating state. That lies 20 meV per atom above the lowest state that a search of the orbitals finds, with both on a starting guess that a learned potential had relaxed and DFT hadn't."]}}